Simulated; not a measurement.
{"formula": "Sc2TaAg", "space_group": "P4/mmm", "property": "relaxed structure and formation energy", "method": {"name": "r²SCAN", "program": "dft", "known_error": "On alloys and other crystals with few anions or none in our tests, it missed measured formation enthalpies by 0.05 eV per atom and volumes by 1.5% on average. Its competing phases and elements may have used any of our builds. Put on one zero, their energies agreed within 0.13 meV per atom in nine of ten, but about one magnetic run in fifty ended in another state."}, "notes": ["A learned potential took the relaxation's first steps, and DFT finished it. No distortion of lower symmetry was looked for, except any that an order of spins or orbitals brings, so the crystal may be unstable against one.", "The values with spin–orbit coupling rest on a further run, with no atom moved. All the others leave it out.", "The hull is built from a list of measured and predicted phases of these elements, in the same method. Most of those were relaxed by a learned potential and then loosely by DFT, which in a few left the potential's cell as it was.", "In our tests the cohesive energies of 22 transition metals missed by 0.4 eV per atom on average, and a compound carries its elements' errors in proportion.", "The states at the Fermi level are averaged over about 0.1 eV.", "The formation energy is relative to hcp Sc (ferromagnetic in r²SCAN, unlike the real metal; the moments lower that metal by about 40 meV per Sc atom), bcc Ta and fcc Ag.", "Our list of phases has no other structure of this formula, so none was compared."], "structure": {"cell": {"a": 3.104, "c": 8.304}, "sites": [["Sc", "2g", 0, 0, 0.2548], ["Ta", "1c", 0.5, 0.5, 0], ["Ag", "1d", 0.5, 0.5, 0.5]], "relaxed_in": "r²SCAN", "before_relaxation": {"source": "a calculated one from the Alexandria database", "space_group": "P4/mmm", "cell": {"a": 3.118, "c": 8.301}, "sites": [["Sc", "2g", 0, 0, 0.2534], ["Ta", "1c", 0.5, 0.5, 0], ["Ag", "1d", 0.5, 0.5, 0.5]]}}, "values": {"formation_energy_eV_per_atom": -0.035, "energy_above_hull_meV_per_atom": 114, "cohesive_energy_eV_per_atom": 4.76, "band_gap_eV": 0.0, "states_at_fermi_level_per_eV_per_atom": 0.99, "unenhanced_sommerfeld_coefficient_mJ_per_K2_per_mol_of_atoms": 2.33, "density_g_per_cm3": 7.86, "volume_Å3_per_atom": 20.01, "magnetic_order": "none", "formation_energy_with_spin_orbit_eV_per_atom": -0.041, "band_gap_with_spin_orbit_eV": 0.0, "states_at_fermi_level_with_spin_orbit_per_eV_per_atom": 0.97, "dimensions_of_bonding": 3, "is_polar": false, "nearest_neighbours_Å": {"Sc–Ag": 2.99, "Sc–Ta": 3.05}, "neighbours": {"Sc": "4 Ag at 2.99 Å, 4 Ta at 3.05 Å and 4 Sc at 3.10 Å [cuboctahedron]", "Ta": "8 Sc at 3.05 Å and 4 Ta at 3.10 Å [cuboctahedron]", "Ag": "8 Sc at 2.99 Å and 4 Ag at 3.10 Å [cuboctahedron]"}, "lowest_mixture_of_other_formulas": [{"formula": "Sc2Ag", "space_group": "Fd-3m", "share_of_atoms": 0.75, "formation_energy_eV_per_atom": -0.195, "structure_is_from": "Alexandria"}, {"formula": "Ta", "space_group": "P-42_1m", "share_of_atoms": 0.25, "formation_energy_eV_per_atom": -0.01, "lies_below_the_elements_reference": true, "structure_is_from": "the Materials Project"}], "energy_above_that_mixture_meV_per_atom": 114}, "notes_on_the_results": {"notes": ["No lower state came from starting with parallel or opposed spins."]}, "run_times": {"relaxation_and_ground_state": ["The learned potential PET-MAD, first guess at the structure, which DFT may not use (4 atoms): 16 s on 4 vCPUs (AMD EPYC).", "r²SCAN single point, 18 runs: from 6 s (4 atoms, 384 k-points, light settings) to 26 s (8 atoms, 256 k-points, spin-polarised, light settings) on 4 vCPUs, summing to 3.9 min.", "r²SCAN relaxation (4 atoms, 432 k-points, 4 steps): 13 s on 4 vCPUs (Intel Xeon).", "r²SCAN relaxation (4 atoms, 2,700 k-points, 5 steps): 10 s on 16 vCPUs (AMD EPYC).", "r²SCAN single point with band energies (4 atoms, 588 k-points, bands at 256 k-points): 10 s on 4 vCPUs (AMD EPYC).", "r²SCAN single point with density of states (4 atoms, 2,000 k-points): 20 s on 4 vCPUs (Intel Xeon).", "r²SCAN+SOC single point with density of states (4 atoms, 2,000 k-points): 24 s on 16 vCPUs (Intel Xeon).", "Together these used 29 vCPU-minutes."]}}